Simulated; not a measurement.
{"formula": "Mo2GeC", "space_group": "P6_3/mmc", "property": "plasma frequency and Fermi velocity", "method": {"name": "r²SCAN", "program": "The DFT code and BoltzTraP2 26.3.1", "known_error": "In our tests on 28 metals, its plasma frequencies missed the measured ones by 13% in the median and were mostly too high, most of all in the magnets Fe and FeSn, at 1.7 and 2.6 times the measured."}, "notes": ["BoltzTraP2 interpolated the bands from 192 irreducible k-points. The sums over the Fermi surface are at 300 K, without spin–orbit coupling. The plasma frequency is Drude's, unscreened. All electrons are taken to have one mean free path λ, which isn't calculated. Correlations that make electrons heavier are left out."], "values": {"plasma_frequency_eV": 5.23, "rms_fermi_velocity_1e5_m_per_s": 5.2, "resistivity_times_mean_free_path_1e-16_ohm_m2": 9.82, "lowest_plasma_frequency_eV": 5.12, "highest_plasma_frequency_eV": 5.29, "resistivity_times_mean_free_path_along_best_axis_1e-16_ohm_m2": 9.2, "resistivity_times_mean_free_path_along_worst_axis_1e-16_ohm_m2": 11.4}, "structure": {"cell": {"a": 3.139, "c": 12.443}, "sites": [["Mo", "4f", "1/3", "2/3", 0.5898], ["Ge", "2c", "1/3", "2/3", 0.25], ["C", "2a", 0, 0, 0]], "relaxed_in": "r²SCAN", "starting_structure": "a calculated one from the Open Quantum Materials Database"}, "ground_state": {"method": "r²SCAN", "program": "dft", "energy_above_hull_meV_per_atom": 96, "magnetic_order": "none"}, "notes_on_the_results": {"notes": ["The plasma frequency is 5.29 eV in the ab plane and 5.12 along c, with a root mean square of 5.23. On their own k-mesh, these sums have 0.51 states per eV and atom at the Fermi level.", "The resistivity times λ is 9.20 × 10⁻¹⁶ Ω m² in the ab plane and 11.4 along c, with a harmonic mean of 9.82."]}, "run_times": {"this_property": ["r²SCAN single point with band energies, 2 runs (8 atoms, 588 k-points): 7 s (bands at 81 k-points) and 11 s (bands at 192 k-points) on 4 vCPUs (AMD EPYC).", "r²SCAN single point with band energies (8 atoms, 588 k-points, bands at 320 k-points): 10 s on 16 vCPUs (Intel Xeon).", "BoltzTraP2, band interpolation and Boltzmann transport, 2 runs (8 atoms, 8 bands): 11 s (81 irreducible k-points) and 13 s (192 irreducible k-points) on 4 vCPUs (AMD EPYC).", "Together these used 5.5 vCPU-minutes."]}}